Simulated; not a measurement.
{"material": "amorphous SiO₂/largely crystalline HfO₂ with an oxide layer of 75% Ag and 25% B", "family": "dipole layers between amorphous silica and largely crystalline hafnia", "design": {"dopant": "B", "codopant": "Ag", "share": 75}, "added_cations_1e14_per_cm2": {"Ag": 5.44, "B": 1.81}, "method": "Learned potentials made this structure. NEP89 quenched the two films, and PET-MAD relaxed them, and then, with every mass set to 25 u, melted the middle of the stack at 5000 K, held it at 3200 K for 4.5 ps, cooled it to 1400 K in 9 ps and then to 100 K, and relaxed it. r²SCAN at 500 eV (PAW, Γ point, dipole correction) then relaxed it for up to 12 steps, towards 0.12 eV/Å. Atoms tagged 0 stayed where the potentials put them, and those tagged 2 moved as one body. The undoped stacks' and crystalline oxides' values were calculated beforehand in the DFT code, with the same PAW files. A threshold shift is the vacuum step of a blank, which is the same stack with a layer of HfO₂, less this stack's.", "check_against_measurements": "This method missed its check: for six elements, differences between mean shifts were 0.32 V off, where 0.25 was allowed and predicting no change gives 0.44. That supports a large change's direction, and not its size. The other quantities are unchecked. No measured shift was compared for Ag. No measured shift was compared for B.", "limits": "There is no silicon channel, gate metal or fixed charge, and the layer was put at the interface by hand. The potentials have no explicit long-range electrostatics. PET-MAD's energies favour large dipoles more than r²SCAN's do, so it probably exaggerates differences between layers. The slab's free faces can set its gap. The melt's height is fixed by an assumed volume for each oxide, which the added thickness mostly repeats.", "note": "This is one small glass. Its step scatters from glass to glass by 0.6 to 1.2 V, depending on the layer, so only the mean of many is a prediction. A state's shares are as the DFT code divides it among the atoms, and another division would give other shares.", "zero_of_the_shifts": "The blank only adds HfO₂ to HfO₂, which should shift nothing, yet its vacuum step lies 0.26 ± 0.05 V from that of the stack with no layer, for an unknown cause. So the zero of these shifts is unsure by about that much, and those from the blank were mostly more negative than the measured ones.", "threshold_shift_of_all_cells_V": {"mean": -0.777, "standard_error": 0.094, "cells": 124, "mean_from_the_stack_with_no_layer": -0.51}, "r2SCAN": {"vacuum_step_hafnia_less_silica_eV": -1.064, "slab_gap_eV": 2.548, "highest_filled_state_shares": {"O": 0.48, "Si": 0.0, "Hf": 0.02, "B": 0.0, "Ag": 0.49}, "lowest_empty_state_shares": {"O": 0.45, "Si": 0.03, "Hf": 0.04, "B": 0.02, "Ag": 0.46}, "threshold_shift_V": -0.935, "largest_force_left_eV_per_angstrom": 0.347, "dopants": {"Ag": {"effective_coordination_number": 2.62, "oxygen_bond_angstrom": 2.228, "share_of_its_oxygens_on_Si": 0.3, "share_of_its_oxygens_on_Hf": 0.7}, "B": {"effective_coordination_number": 2.96, "oxygen_bond_angstrom": 1.375, "share_of_its_oxygens_on_Si": 0.0, "share_of_its_oxygens_on_Hf": 1.0}}, "Si_O_Si_bridges": 47, "oxygens_on_one_Si": 2, "O_O_bonds": 0}, "HSE06_on_that_structure": {"vacuum_step_hafnia_less_silica_eV": -1.107, "slab_gap_eV": 3.67}, "structure_from_the_learned_potentials": {"cell_angstrom": [10.5, 10.5, 28.0], "elements": "O O O O Si O O Si O O O Si O O Si O O Si O O O O O O O O O O Si O Si O Si O O Si O Si O O O O Si O Si O O Si O O Si Si Si O O Si O O O O O Si Si O Si Si O Si Si Si O O O O O O O O O O O Hf Hf O Hf Hf O O O O O O O O O O O O O Hf O Hf O Hf O O O Hf O O O O Hf O O O O O Hf O Hf O Hf Hf Hf Hf Hf Hf Hf Hf O O O Hf Hf O O Hf O O O Hf O Hf B O O Ag Ag Ag O O Ag Ag O Ag B O", "tags": "10111101010011110011001101001001100010001001010101010111000000010100100111211111222121211122212122222212121112221111221211211111212212222222111211111111111111", "positions_angstrom": [[1.373, 1.932, 9.689], [8.316, 8.392, 5.194], [5.098, 4.268, 11.781], [4.119, 3.232, 14.062], [2.503, 1.559, 10.813], [8.604, 4.916, 11.928], [6.318, 6.711, 5.015], [4.507, 2.947, 12.547], [1.421, 1.264, 5.269], [6.302, 0.701, 9.975], [6.534, 1.057, 5.694], [5.37, 5.598, 5.707], [4.588, 9.176, 10.084], [4.4, 5.112, 9.33], [8.547, 9.117, 11.266], [10.203, 2.737, 12.26], [9.181, 1.003, 5.335], [1.27, 0.757, 8.566], [7.701, 10.354, 11.965], [7.784, 2.451, 11.298], [0.269, 9.429, 5.47], [5.67, 9.144, 5.502], [8.211, 7.635, 11.86], [3.206, 7.388, 8.884], [2.613, 5.385, 7.31], [6.618, 5.99, 10.551], [7.86, 4.992, 7.871], [8.038, 2.604, 7.052], [5.1, 5.5, 10.749], [3.978, 0.631, 5.47], [2.709, 4.539, 5.926], [9.098, 6.269, 9.735], [3.557, 7.954, 10.369], [3.137, 3.019, 6.223], [5.168, 0.045, 7.767], [8.206, 8.943, 8.094], [1.125, 9.859, 9.366], [0.126, 0.5, 5.853], [1.202, 4.577, 5.334], [2.591, 0.856, 7.639], [3.038, 2.681, 11.813], [9.595, 8.329, 7.516], [6.825, 8.054, 5.776], [4.259, 6.807, 11.283], [2.78, 1.459, 6.138], [3.771, 1.079, 9.929], [8.992, 4.563, 5.532], [8.139, 6.204, 11.058], [10.44, 6.802, 5.541], [5.54, 1.668, 12.325], [10.389, 5.257, 6.014], [1.152, 9.573, 10.967], [3.793, 6.082, 8.151], [10.149, 9.366, 11.529], [9.456, 3.717, 9.756], [6.825, 1.184, 11.424], [3.939, 5.173, 5.038], [8.042, 10.459, 7.529], [7.034, 8.044, 7.405], [0.086, 0.824, 7.465], [4.993, 6.322, 7.108], [9.786, 8.22, 5.9], [7.77, 4.099, 6.522], [8.2, 9.043, 9.69], [9.235, 4.966, 8.741], [4.93, 0.107, 9.373], [6.305, 4.276, 5.863], [5.329, 0.082, 6.144], [9.098, 3.43, 11.356], [7.97, 1.132, 6.417], [10.423, 5.112, 7.649], [2.182, 8.336, 11.158], [2.124, 6.969, 18.835], [9.998, 3.674, 19.291], [5.873, 7.114, 22.931], [10.045, 7.078, 19.247], [4.772, 3.584, 19.346], [7.62, 5.318, 17.271], [4.794, 0.154, 19.304], [4.947, 9.012, 17.354], [8.636, 1.863, 21.168], [1.916, 8.86, 22.557], [4.502, 0.111, 21.458], [2.041, 0.079, 18.982], [9.749, 3.613, 21.458], [6.135, 5.356, 18.851], [5.914, 5.358, 20.975], [4.611, 5.311, 17.475], [9.418, 10.149, 15.506], [7.279, 7.074, 19.078], [8.315, 7.109, 22.983], [3.063, 0.111, 22.981], [3.386, 5.361, 21.169], [10.037, 1.895, 17.436], [0.622, 7.113, 22.929], [10.192, 5.339, 17.24], [5.873, 3.61, 22.932], [0.665, 8.859, 20.972], [3.063, 3.61, 22.985], [1.915, 5.36, 22.557], [8.314, 0.11, 22.981], [7.168, 8.86, 22.558], [1.948, 4.898, 16.898], [1.916, 1.859, 22.557], [4.477, 7.105, 15.476], [0.664, 5.361, 20.971], [10.033, 0.005, 19.226], [1.021, 8.8, 18.776], [4.805, 7.188, 19.253], [3.386, 1.862, 21.168], [8.638, 8.86, 21.168], [8.635, 5.362, 21.167], [8.708, 7.058, 17.633], [7.29, 3.611, 19.102], [2.09, 3.645, 19.183], [10.234, 8.648, 17.124], [8.314, 3.612, 22.984], [5.914, 1.853, 20.975], [3.785, 7.322, 17.439], [0.663, 1.852, 20.973], [3.507, 3.541, 17.705], [7.331, 0.215, 19.14], [7.166, 1.859, 22.559], [6.224, 8.949, 18.908], [3.495, 0.197, 17.41], [0.969, 5.347, 18.92], [0.949, 1.831, 18.861], [8.722, 3.564, 17.685], [4.5, 3.612, 21.461], [6.117, 1.858, 18.859], [3.063, 7.11, 22.982], [5.914, 8.859, 20.974], [2.409, 8.83, 17.254], [9.752, 0.112, 21.456], [7.166, 5.361, 22.559], [3.386, 8.861, 21.168], [0.623, 3.613, 22.927], [4.501, 7.113, 21.458], [5.873, 0.112, 22.93], [0.622, 0.111, 22.929], [7.565, 1.9, 17.248], [8.738, 0.253, 17.647], [8.853, 7.698, 15.514], [9.752, 7.112, 21.456], [9.51, 8.824, 15.887], [0.215, 3.893, 15.436], [4.776, 1.941, 17.353], [9.646, 1.158, 13.622], [3.836, 8.959, 14.614], [6.624, 7.495, 15.213], [2.266, 1.948, 17.317], [1.853, 0.346, 11.705], [4.313, 5.191, 14.685], [1.643, 2.886, 14.078], [7.737, 8.92, 17.48], [1.136, 0.206, 15.282], [0.672, 4.68, 16.357], [3.226, 0.287, 15.427]]}, "structure_after_r2SCAN": {"cell_angstrom": [10.5, 10.5, 28.0], "elements": "O O O O Si O O Si O O O Si O O Si O O Si O O O O O O O O O O Si O Si O Si O O Si O Si O O O O Si O Si O O Si O O Si Si Si O O Si O O O O O Si Si O Si Si O Si Si Si O O O O O O O O O O O Hf Hf O Hf Hf O O O O O O O O O O O O O Hf O Hf O Hf O O O Hf O O O O Hf O O O O O Hf O Hf O Hf Hf Hf Hf Hf Hf Hf Hf O O O Hf Hf O O Hf O O O Hf O Hf B O O Ag Ag Ag O O Ag Ag O Ag B O", "tags": "10111101010011110011001101001001100010001001010101010111000000010100100111211111222121211122212122222212121112221111221211211111212212222222111211111111111111", "positions_angstrom": [[1.427, 1.914, 9.713], [8.316, 8.392, 5.194], [5.156, 4.177, 11.664], [4.391, 3.455, 14.08], [2.559, 1.539, 10.842], [8.562, 4.866, 11.892], [6.318, 6.711, 5.015], [4.637, 2.922, 12.597], [1.421, 1.264, 5.269], [6.352, 0.706, 9.978], [6.534, 1.057, 5.694], [5.37, 5.598, 5.707], [4.638, 9.171, 10.104], [4.392, 5.082, 9.297], [8.575, 9.067, 11.257], [10.444, 2.941, 12.085], [9.181, 1.003, 5.335], [1.27, 0.757, 8.566], [7.705, 10.262, 11.968], [7.982, 2.32, 11.328], [0.269, 9.429, 5.47], [5.67, 9.144, 5.502], [8.215, 7.588, 11.854], [3.244, 7.402, 8.878], [2.613, 5.385, 7.31], [6.631, 5.978, 10.487], [7.86, 4.992, 7.871], [8.038, 2.604, 7.052], [5.126, 5.455, 10.694], [3.978, 0.631, 5.47], [2.709, 4.539, 5.926], [9.128, 6.258, 9.742], [3.606, 7.942, 10.366], [3.137, 3.019, 6.223], [5.168, 0.045, 7.767], [8.206, 8.943, 8.094], [1.137, 9.845, 9.342], [0.126, 0.5, 5.853], [1.202, 4.577, 5.334], [2.591, 0.856, 7.639], [3.143, 2.568, 11.934], [9.595, 8.329, 7.516], [6.825, 8.054, 5.776], [4.298, 6.766, 11.252], [2.78, 1.459, 6.138], [3.819, 1.075, 9.943], [8.992, 4.563, 5.532], [8.137, 6.168, 11.034], [10.44, 6.802, 5.541], [5.683, 1.667, 12.358], [10.389, 5.257, 6.014], [1.178, 9.525, 10.93], [3.793, 6.082, 8.151], [10.178, 9.295, 11.487], [9.439, 3.692, 9.695], [6.921, 1.137, 11.432], [3.939, 5.173, 5.038], [8.042, 10.459, 7.529], [7.034, 8.044, 7.405], [0.086, 0.824, 7.465], [4.993, 6.322, 7.108], [9.786, 8.22, 5.9], [7.77, 4.099, 6.522], [8.205, 9.011, 9.688], [9.235, 4.966, 8.741], [4.977, 0.106, 9.382], [6.305, 4.276, 5.863], [5.329, 0.082, 6.144], [9.174, 3.438, 11.299], [7.97, 1.132, 6.417], [10.423, 5.112, 7.649], [2.22, 8.306, 11.139], [2.856, 7.269, 17.998], [10.735, 4.003, 18.404], [6.597, 7.431, 22.11], [10.768, 7.448, 18.515], [5.471, 3.884, 18.475], [8.347, 5.627, 16.461], [5.497, 0.463, 18.488], [5.674, 9.341, 16.526], [9.359, 2.18, 20.348], [2.639, 9.177, 21.736], [5.226, 0.428, 20.637], [2.759, 0.388, 18.17], [10.473, 3.93, 20.637], [6.844, 5.624, 18.015], [6.637, 5.675, 20.154], [5.288, 5.629, 16.636], [10.027, 10.363, 14.813], [7.964, 7.353, 18.322], [9.038, 7.426, 22.162], [3.787, 0.428, 22.161], [4.11, 5.678, 20.349], [10.763, 2.104, 16.655], [1.346, 7.43, 22.108], [10.969, 5.946, 16.528], [6.597, 3.927, 22.112], [1.389, 9.176, 20.151], [3.787, 3.927, 22.164], [2.638, 5.677, 21.736], [9.038, 0.427, 22.16], [7.891, 9.177, 21.738], [2.512, 5.086, 15.935], [2.639, 2.176, 21.736], [5.16, 7.493, 14.66], [1.387, 5.678, 20.15], [10.754, 0.275, 18.446], [1.733, 9.1, 17.982], [5.509, 7.519, 18.428], [4.11, 2.179, 20.348], [9.361, 9.177, 20.347], [9.358, 5.679, 20.346], [9.402, 7.356, 16.914], [8.002, 3.914, 18.25], [2.851, 3.962, 18.273], [10.957, 8.898, 16.346], [9.038, 3.929, 22.164], [6.637, 2.17, 20.154], [4.51, 7.659, 16.613], [1.387, 2.169, 20.152], [4.231, 3.811, 16.711], [8.028, 0.54, 18.359], [7.89, 2.176, 21.738], [6.923, 9.254, 18.104], [4.214, 0.489, 16.602], [1.734, 5.655, 18.143], [1.689, 2.144, 18.041], [9.466, 3.827, 16.758], [5.224, 3.929, 20.64], [6.832, 2.195, 18.035], [3.787, 7.427, 22.162], [6.638, 9.176, 20.154], [3.114, 9.142, 16.432], [10.476, 0.429, 20.635], [7.89, 5.678, 21.738], [4.11, 9.178, 20.347], [1.347, 3.93, 22.106], [5.225, 7.43, 20.638], [6.597, 0.429, 22.11], [1.346, 0.428, 22.108], [8.289, 2.192, 16.414], [9.435, 0.537, 16.899], [9.539, 7.923, 14.766], [10.475, 7.428, 20.635], [10.174, 9.04, 15.163], [0.35, 4.175, 15.075], [5.504, 2.218, 16.51], [10.085, 1.391, 13.391], [4.799, 9.379, 13.679], [7.318, 7.741, 14.441], [2.963, 2.217, 16.461], [1.876, 0.299, 11.68], [4.77, 5.566, 14.008], [1.901, 2.854, 14.073], [8.451, 9.211, 16.732], [1.872, 0.124, 14.483], [1.156, 5.067, 15.678], [3.943, 0.57, 14.612]]}, "run_times": ["melt and quench of 2 cells with the learned potential PET-MAD, 64 runs (158 atoms): 3,214 to 6,331 s each on 4 vCPUs (AMD EPYC, Intel Xeon).", "r²SCAN relaxation, 126 runs (158 atoms): 135 to 856 s each on 16 vCPUs (AMD EPYC, Intel Xeon).", "HSE06 single point, 4 runs (158 atoms): 378 to 540 s each on 16 vCPUs (AMD EPYC)."]}